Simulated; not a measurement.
{"formula": "Sb6O5F8", "space_group": "P1", "property": "relaxed structure and formation energy", "method": {"name": "r²SCAN+rVV10", "program": "our DFT code", "known_error": "On crystals of molecules or chains in our tests, it missed measured formation enthalpies by 0.07 eV per atom and volumes by 3% on average; but in 131 F-rich crystals, r²SCAN+rVV10, mostly without a U, made every volume smaller than the measured one, by 6% on average. Its competing phases and elements may have used any of our builds. Put on one zero, their energies agreed within 0.13 meV per atom in nine of ten, but about one magnetic run in fifty ended in another state."}, "notes": ["DFT took every step of the relaxation. No distortion of lower symmetry was looked for, except any that an order of spins or orbitals brings, so the crystal may be unstable against one.", "The values with spin–orbit coupling rest on a further run, with no atom moved. All the others leave it out. In our tests on six compounds, our DFT code and VASP differed by 0.01 eV per atom on average in the coupling's effect on the formation energy.", "The hull is built from a list of measured and predicted phases of these elements, in the same method. Most of those were relaxed by a learned potential and then loosely by DFT, which in a few left the potential's cell as it was.", "A label such as Sb1 counts that element's sites, in the structure's order.", "The formation energy is relative to rhombohedral Sb, O₂ molecules and F₂ molecules.", "The gap in r²SCAN+rVV10 is typically 20 to 30% too narrow, by our tests."], "caution": "Some of these results are doubtful; see the notes after them.", "structure": {"cell": {"a": 4.159, "b": 5.947, "c": 13.474, "alpha": 95.64, "beta": 103.94, "gamma": 92.73}, "sites": [["Sb", "1a", 0, 0, 0], ["Sb", "1a", 0.0577, 0.3535, 0.4763], ["Sb", "1a", 0.3362, 0.9469, 0.2966], ["Sb", "1a", 0.279, 0.4853, 0.7994], ["Sb", "1a", 0.6414, 0.3181, 0.1546], ["Sb", "1a", 0.6742, -0.0583, 0.6009], ["O", "1a", 0.1163, 0.2091, 0.1385], ["O", "1a", 0.3566, 0.1611, 0.4184], ["O", "1a", 0.5383, 0.0446, 0.0533], ["O", "1a", 0.7124, 0.1352, 0.2745], ["O", "1a", 1.022, 0.142, 0.5746], ["F", "1a", 0.0349, 0.7244, 0.0662], ["F", "1a", 0.4813, 0.4665, 0.5776], ["F", "1a", 0.3682, 0.7958, 0.8611], ["F", "1a", 0.3876, 0.3891, 0.9359], ["F", "1a", 0.6846, 0.7888, 0.39], ["F", "1a", 0.827, 0.5439, 0.8321], ["F", "1a", 0.7499, 0.0992, 0.7391], ["F", "1a", 1.0387, 0.747, 0.6538]], "relaxed_in": "r²SCAN+rVV10", "before_relaxation": {"source": "a calculated one from the Materials Project", "space_group": "P1", "cell": {"a": 4.246, "b": 6.256, "c": 14.206, "alpha": 93.78, "beta": 97.98, "gamma": 90.8}, "sites": [["Sb", "1a", 0, 0, 0], ["Sb", "1a", 0.0099, 0.4039, 0.4438], ["Sb", "1a", 0.3236, 0.9853, 0.2949], ["Sb", "1a", 0.3835, 0.5138, 0.7837], ["Sb", "1a", 0.5697, 0.3376, 0.1256], ["Sb", "1a", 0.6781, 0.0741, 0.6061], ["O", "1a", 0.0603, 0.2412, 0.104], ["O", "1a", 0.3176, 0.169, 0.4142], ["O", "1a", 0.5223, 0.0795, 0.0298], ["O", "1a", 0.6283, 0.1838, 0.2461], ["O", "1a", 0.9718, 0.2947, 0.569], ["F", "1a", 0.0417, 0.7768, 0.0922], ["F", "1a", 0.3921, 0.5735, 0.4989], ["F", "1a", 0.398, 0.8033, 0.7461], ["F", "1a", 0.4574, 0.6074, 0.9187], ["F", "1a", 0.7002, 0.8314, 0.3533], ["F", "1a", 0.9112, 0.5607, 0.8021], ["F", "1a", 0.9163, 0.1257, 0.736], ["F", "1a", 0.9475, 0.8402, 0.5728]]}}, "values": {"formation_energy_eV_per_atom": -2.011, "energy_above_hull_meV_per_atom": 56, "cohesive_energy_eV_per_atom": 4.02, "band_gap_eV": 3.55, "gap_is_direct": false, "least_direct_gap_eV": 3.62, "density_g_per_cm3": 4.98, "volume_Å3_per_atom": 16.9, "magnetic_order": "none", "formation_energy_with_spin_orbit_eV_per_atom": -1.999, "band_gap_with_spin_orbit_eV": 3.52, "least_direct_gap_with_spin_orbit_eV": 3.6, "dimensions_of_bonding": 1, "is_polar": true, "nearest_neighbours_Å": {"Sb–F": 1.93, "Sb–O": 1.94}, "neighbours": {"Sb1": "1 F at 1.94 Å and 3 O (1 at 2.08, 1 at 2.17 and 1 at 2.22 Å) [SbFO₃, all to one side, with angles of 71 to 142°]", "Sb2": "2 O at 1.94 and 1.97 Å and 1 F at 1.99 Å [SbO₂F trigonal pyramid]", "Sb3": "4 O (2 at 1.96 to 1.98 and 2 at 2.77 to 2.84 Å) and 1 F at 2.01 Å [SbO₂F trigonal pyramid]", "Sb4": "5 F (4 at 1.93 to 2.22 and 1 at 2.66 Å) [1 more F at 3.01 Å]", "Sb5": "4 O at 1.98 to 2.20 Å [SbO₄, all to one side, with angles of 73 to 145°]", "Sb6": "2 F at 1.95 and 1.99 Å and 1 O at 1.95 Å [SbF₂O trigonal pyramid]", "O1": "4 Sb (3 at 2.08 to 2.20 and 1 at 2.77 Å)", "O2 and O5": "2 Sb at 1.94 to 1.97 Å (137 to 139° apart)", "O3": "3 Sb (1 at 1.98, 1 at 2.17 and 1 at 2.22 Å)", "O4": "4 Sb (2 at 1.98 to 2.01 and 2 at 2.84 to 2.90 Å, the nearest two 120° apart)", "F1, F2, F3, F4, F5 and F7": "1 Sb at 1.93 to 2.01 Å", "F6": "2 Sb at 2.07 and 2.22 Å (152° apart)", "F8": "2 Sb at 1.99 and 2.66 Å (145° apart)"}, "shortest_distances_of_other_pairs_Å": {"Sb–Sb": 3.33}, "lowest_mixture_of_other_formulas": [{"formula": "Sb3O2F5", "space_group": "P2/c", "share_of_atoms": 0.526, "formation_energy_eV_per_atom": -2.178, "structure_is_from": "the Materials Project"}, {"formula": "SbOF", "space_group": "Pnma", "share_of_atoms": 0.474, "formation_energy_eV_per_atom": -1.944, "structure_is_from": "the Materials Project"}], "energy_above_that_mixture_meV_per_atom": 56, "lower_form_from_a_second_start": {"space_group": "P1", "cell": {"a": 4.282, "b": 6.897, "c": 12.498, "alpha": 91.55, "beta": 104.94, "gamma": 107.52}, "sites": [["Sb", "1a", 0, 0, 0], ["Sb", "1a", 0.0501, 0.4679, 0.4926], ["Sb", "1a", 0.334, 1.0729, 0.3185], ["Sb", "1a", 0.1223, 0.481, 0.8248], ["Sb", "1a", 0.8601, 0.343, 0.1701], ["Sb", "1a", 1.0779, 0.0214, 0.6393], ["O", "1a", 0.3569, 0.2336, 0.1817], ["O", "1a", 0.5668, 0.3136, 0.4308], ["O", "1a", 0.6951, 0.1166, 0.0515], ["O", "1a", 0.9131, 0.1706, 0.2954], ["O", "1a", 1.1347, 0.3133, 0.6201], ["F", "1a", -0.0171, 0.8083, 0.1118], ["F", "1a", 0.8926, 0.6317, 0.5896], ["F", "1a", 0.5535, 0.7912, 0.9021], ["F", "1a", 0.1853, 0.448, 0.9821], ["F", "1a", 0.9942, 0.9724, 0.4779], ["F", "1a", 0.5389, 0.4036, 0.8466], ["F", "1a", 0.8927, 0.1781, 0.7979], ["F", "1a", 0.5735, 0.9355, 0.5975]]}}, "notes_on_the_results": {"notes": ["The crystal's relaxation moved far from the starting structure.", "Through its 0 to 4 O and 0 to 5 F, each Sb shares edges with 0 to 4 Sb, and corners with 2 to 4 Sb (Sb–O/F–Sb 109 to 152°).", "The strongest bonds, judged by their lengths, form chains, and the shortest contact between those is Sb–F at 2.66 Å.", "Started from a learned potential's guess instead, DFT relaxes the crystal into another form, with space group P1 and 17.78 Å³ per atom, which is 6 meV per atom lower.", "Neighbours in that form: Sb1 has 3 F (1 at 1.95, 1 at 2.07 and 1 at 2.83 Å) and 3 O (1 at 1.95, 1 at 2.57 and 1 at 2.73 Å) [1 more F at 2.98 Å]. Sb2 has 2 O at 1.95 and 1.96 Å and 1 F at 2.00 Å [SbO₂F trigonal pyramid]. Sb3 has 4 O (3 at 1.97 to 2.07 and 1 at 2.46 Å) and 1 F at 2.74 Å [1 more F at 2.89 Å]. Sb4 has 5 F (3 at 1.94 to 2.00 and 2 at 2.35 to 2.48 Å) and 1 O at 2.80 Å. Sb5 has 4 O (3 at 1.95 to 2.10 and 1 at 2.43 Å) [SbO₄, all to one side, with angles of 71 to 141°]. Sb6 has 5 F (2 at 1.96 to 1.98 and 3 at 2.54 to 2.63 Å) and 1 O at 1.98 Å [SbF₂O trigonal pyramid]. O1 has 4 Sb (2 at 2.07 to 2.10 and 2 at 2.43 to 2.57 Å, the nearest two 111° apart). O2 has 2 Sb at 1.95 and 1.97 Å (131° apart). O3 has 3 Sb (2 at 1.95 and 1 at 2.73 Å, the nearest two 123° apart). O4 has 3 Sb (1 at 2.00, 1 at 2.06 and 1 at 2.46 Å, the nearest two 113° apart). O5 has 3 Sb (1 at 1.96, 1 at 1.98 and 1 at 2.80 Å, the nearest two 135° apart). F1 and F4 have 1 Sb at 1.94 to 1.95 Å. F2, F5, F6 and F8 have 2 Sb (1 at 1.96 to 2.00 and 1 at 2.48 to 2.74 Å) (130 to 148° apart). F3 has 2 Sb at 2.07 and 2.35 Å (161° apart). F7 has 3 Sb (1 at 2.00, 1 at 2.63 and 1 at 2.83 Å). The shortest Sb–Sb distance is 3.40 Å.", "In that form the strongest bonds, judged by their lengths, form chains, and the shortest contact between those is Sb–F at 2.57 Å.", "The other values and the later notes are of the crystal, and not of that form.", "Another structure of this formula, one from the Materials Project in space group P2_1/c, lies 21 meV per atom below the crystal. That structure has a formation energy of −2.032 eV per atom and 16.1 Å³ per atom, and is listed with 76 atoms in its primitive cell. On its own mesh of k-points, that structure's gap is 3.6 eV in r²SCAN+rVV10.", "No moments survive from a start with parallel spins.", "The band gap is indirect, from Γ to the zone-boundary point k = (0, 0.5, 0). The least direct gap lies at Γ. Here k is in the reciprocal axes of the conventional cell."]}, "run_times": {"relaxation_and_ground_state": ["The learned potential PET-MAD, first guess at the structure, which DFT may not use (19 atoms): 32 s on 4 vCPUs (AMD EPYC).", "Our DFT code, r²SCAN+rVV10 single point, 2 runs (19 atoms, 30 k-points, spin-polarised): 12 to 13 s each on 16 vCPUs (AMD EPYC).", "Our DFT code, r²SCAN+rVV10 single point (19 atoms, 24 k-points): 15 s on 4 vCPUs (AMD EPYC).", "Our DFT code, r²SCAN+rVV10 relaxation, 6 runs (19 atoms): from 6 s (24 k-points, 2 steps) to 48 s (32 k-points, 14 steps) on 16 vCPUs (AMD EPYC), summing to 2.8 min.", "Our DFT code, r²SCAN+rVV10 single point with band energies, 3 runs (19 atoms, 32 k-points): from 8 s (bands at 15 k-points) to 30 s (bands at 140 k-points) on 16 vCPUs (AMD EPYC), summing to 49 s.", "Our DFT code, r²SCAN+rVV10+SOC single point with band energies (19 atoms, 24 k-points, bands at 12 k-points): 16 s on 16 vCPUs (AMD EPYC).", "Together these used 72 vCPU-minutes."]}}